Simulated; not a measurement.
{"formula": "FeIrZn", "space_group": "Cmcm", "property": "Mössbauer parameters", "of": {"nucleus": "193Ir"}, "method": {"name": "r²SCAN", "program": "dft", "known_error": "These runs use the DFT code's usual PAW data, as the ground state did."}, "notes": ["The hyperfine field rests on the calculated magnetic order, leaves out its orbital and dipolar parts, which can be as large, and isn't given as a value. It has hardly been tested at this nucleus, and may be several times off.", "Spin–orbit coupling is left out, which can move the gradients at and beside Ir. In our tests it moved some heavy elements' by next to nothing, and Bi's in Bi₂Se₃ by over half.", "The gradients are those of the magnetic state, whose order, uneven filling of the orbitals or slight distortion can give a site a gradient or an asymmetry that the structure's symmetry forbids.", "The line was fitted to shifts from −2.26 to +0.26 mm/s, so one outside that range may be further off.", "The remaining notes are on the crystal's structure and ground state.", "r²SCAN puts the magnetic metals Cr, Fe and Co too low in energy beside many of their compounds, so one that has been made can seem unstable, most of all where that element is among its competing phases.", "r²SCAN can give a metal moments that are too large, or that the real one lacks, and can choose the wrong order."], "caution": "The crystal's structure or ground state is in some doubt; see the notes after the results.", "structure": {"cell": {"a": 2.802, "b": 13.387, "c": 4.252}, "sites": [["Fe", "4c", 0, 0.0581, 0.25], ["Ir", "4c", 0, 0.3959, 0.25], ["Zn", "4c", 0, 0.7262, 0.25]], "relaxed_in": "r²SCAN", "starting_structure": "a calculated one from the Alexandria database"}, "values": {"sites": {"Ir": {"isomer_shift_mm_per_s": 0.35, "quadrupole_splitting_mm_per_s": -1.37, "Vzz_1e21_V_per_m2": -8.4, "asymmetry": 0.6, "Vzz_axis": "along a (towards a neighbouring Ir)", "contact_hyperfine_field_T": null}}}, "ground_state": {"method": "r²SCAN", "program": "dft", "energy_above_hull_meV_per_atom": 61, "magnetic_order": "antiferromagnetic"}, "notes_on_the_results": {"notes": ["The parameters are for atoms at rest. Velocities are for the γ ray of 73 keV. The splitting has the sign of eQVzz, for the ground level's tabulated quadrupole moment Q of +751 mb (Stone, IAEA, INDC(NDS)-0833, 2021).", "At Ir the calculation gives a contact hyperfine field of size 11.3 T.", "By Löwdin's projections in the DFT code, Ir's d orbitals hold 8.27 electrons, and dxy + dx²−y² − (dxz + dyz)/2 − dz² is +0.15, with z along the axis of Vzz. These counts move charge from anions to cations, so they compare only between sites with like neighbours, and to about 0.03 electron. A positive imbalance makes Vzz more positive, but uneven p orbitals, which aren't counted, often outweigh it.", "The isomer shift is against Ir metal, from the density at the nucleus by a straight line that is fitted to the measured shifts of 7 sites. So few sites make the known error itself unsure, and five of them are complex ions, which we calculated in salts of our own choice.", "The remaining notes are on the crystal's structure and ground state.", "In its magnetic order, a distortion shifts atoms by up to 0.01 Å, which is averaged out in the structure that is given."]}, "run_times": {"this_property": ["r²SCAN single point with electric field gradients (12 atoms, 1,152 k-points, spin-polarised): 65 s on 16 vCPUs (Intel Xeon).", "r²SCAN single point with electric field gradients on a coarser k-mesh as a check (12 atoms, 576 k-points, spin-polarised): 28 s on 16 vCPUs (Intel Xeon).", "r²SCAN single point (12 atoms, 576 k-points, spin-polarised): 73 s on 16 vCPUs (AMD EPYC).", "Together these used 44 vCPU-minutes."]}}